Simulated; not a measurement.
{"formula": "Tl2CaF4", "space_group": "I4/mmm", "property": "relaxed structure and formation energy", "method": {"name": "r²SCAN", "program": "our DFT code", "known_error": "On oxides and halides in our tests, it missed measured formation enthalpies by 0.07 eV per atom and volumes by 1% on average. Its competing phases and elements may have used any of our builds. Put on one zero, their energies agreed within 0.13 meV per atom in nine of ten, but about one magnetic run in fifty ended in another state."}, "notes": ["A learned potential took the relaxation's first steps, and DFT finished it. No distortion of lower symmetry was looked for, except any that an order of spins or orbitals brings, so the crystal may be unstable against one.", "The values with spin–orbit coupling rest on a further run, with no atom moved. All the others leave it out. In our tests on six compounds, our DFT code and VASP differed by 0.01 eV per atom on average in the coupling's effect on the formation energy.", "The hull is built from a list of measured and predicted phases of these elements, in the same method. Most of those were relaxed by a learned potential and then loosely by DFT, which in a few left the potential's cell as it was.", "Without spin–orbit coupling, which lowers free atoms of Tl, Pb, Bi and Po, the cohesive energy is too high.", "A label such as F1 counts that element's sites, in the structure's order.", "The formation energy is relative to hcp Tl, fcc Ca and F₂ molecules.", "Our list of phases has no other structure of this formula, so none was compared.", "Without spin–orbit coupling, the gap in r²SCAN of a halide of Tl or Pb is typically about 10% too narrow.", "With spin–orbit coupling a gap in r²SCAN is usually too narrow, so it needn't be nearer the real one than the gap without."], "values": {"formation_energy_eV_per_atom": -2.833, "energy_above_hull_meV_per_atom": 61, "cohesive_energy_eV_per_atom": 4.23, "band_gap_eV": 4.3, "gap_is_direct": false, "least_direct_gap_eV": 4.34, "density_g_per_cm3": 6.47, "volume_Å3_per_atom": 19.25, "magnetic_order": "none", "formation_energy_with_spin_orbit_eV_per_atom": -2.778, "band_gap_with_spin_orbit_eV": 4.09, "least_direct_gap_with_spin_orbit_eV": 4.14, "dimensions_of_bonding": 3, "is_polar": false, "nearest_neighbours_Å": {"Ca–F": 2.21, "Tl–F": 2.56}, "neighbours": {"Tl": "5 F (1 at 2.56 and 4 at 3.04 Å) [4 more F at 3.13 Å]", "Ca": "6 F (4 at 2.21 and 2 at 2.25 Å) [CaF₆ octahedron]", "F1": "2 Ca at 2.21 Å (180° apart) and 4 Tl at 3.04 Å", "F2": "1 Ca at 2.25 Å and 1 Tl at 2.56 Å"}, "shortest_distances_of_other_pairs_Å": {"Tl–Ca": 3.76}, "lowest_mixture_of_other_formulas": [{"formula": "TlF", "space_group": "Pbcm", "share_of_atoms": 0.571, "formation_energy_eV_per_atom": -1.882, "structure_is_from": "the Materials Project"}, {"formula": "CaF2", "space_group": "Fm-3m", "share_of_atoms": 0.429, "formation_energy_eV_per_atom": -4.245, "structure_is_from": "the Materials Project"}], "energy_above_that_mixture_meV_per_atom": 61}, "structure": {"cell": {"a": 4.421, "c": 13.791}, "sites": [["Tl", "4e", 0, 0, 0.3491], ["Ca", "2a", 0, 0, 0], ["F", "4c", 0, 0.5, 0], ["F", "4e", 0, 0, 0.1634]], "relaxed_in": "r²SCAN", "before_relaxation": {"source": "a calculated one from the Open Quantum Materials Database", "space_group": "I4/mmm", "cell": {"a": 4.32, "c": 13.772}, "sites": [["Tl", "4e", 0, 0, 0.3476], ["Ca", "2a", 0, 0, 0], ["F", "4c", 0, 0.5, 0], ["F", "4e", 0, 0, 0.1636]]}}, "notes_on_the_results": {"notes": ["Through its 5 F, Tl shares a face with 1 Tl, edges with 4 Ca, and corners with 8 Tl (Tl–F–Tl 93 to 180°) and 1 Ca. Through its 6 F, Ca shares edges with 8 Tl, and corners with 2 Tl and 4 Ca (Ca–F–Ca 180°).", "The strongest bonds, judged by their lengths, form layers, but the longer bonds between those, of which the shortest is Tl–F at 3.04 Å, add up to enough for the network to count as three-dimensional.", "The relaxed crystal is itself among the listed phases, one from OQMD.", "No moments survive from a start with parallel spins.", "The band gap is indirect, from a point near k = (0.41, 0, 0) to a point near k = (0.53, 0, 0.08). At their nearest, the two edges' k-points lie 0.18 Å⁻¹ apart. The least direct gap lies at a point near k = (0.5, 0, 0). Here k is in the reciprocal axes of the conventional cell."]}, "run_times": {"relaxation_and_ground_state": ["The learned potential PET-MAD, first guess at the structure, which DFT may not use (7 atoms): 10 s on 4 vCPUs (AMD EPYC).", "Our DFT code, r²SCAN single point, 2 runs (7 atoms, 75 k-points): 5 s and 7 s (spin-polarised) on 4 vCPUs (Intel Xeon).", "Our DFT code, r²SCAN relaxation, 2 runs (7 atoms): 14 s (75 k-points, 6 steps) and 15 s (288 k-points, 2 steps) on 4 vCPUs (Intel Xeon).", "Our DFT code, r²SCAN single point with band energies, 2 runs (7 atoms, 75 k-points): 12 s (bands at 25 k-points) and 14 s (bands at 55 k-points) on 4 vCPUs (Intel Xeon).", "Our DFT code, r²SCAN+SOC single point with band energies (7 atoms, 75 k-points, bands at 12 k-points): 14 s on 4 vCPUs (Intel Xeon).", "Our DFT code, r²SCAN+SOC single point with band energies (7 atoms, 75 k-points, with a search for the band edges over many further k-points): 6 s on 16 vCPUs (Intel Xeon).", "Together these used 7.7 vCPU-minutes."]}}